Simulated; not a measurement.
{"subject": "Diffusion of one Co adatom on Ta(110) with Ni in a quarter of its top layer", "series": ["Adatoms on Ta(110) with Ni in a quarter of its top layer, in which the adatom changes", "Co adatoms on Ta(110), with a solute in a quarter of its top layer, in which the solute changes"], "substrate": "The cell has Ni₄Ta₆₀ and one adatom, in 11.37 × 11.37 Å at 109°, and is 22.4 Å high. It was cut from the bcc crystal (a = 3.281 Å in PBEsol), with close-packed rows along x, and its lowest 32 atoms are held. The added element's arrangement is a chosen model, p(2×2), and wasn't compared with others, such as mixed, clustered or misfitted ones. The clean slab was relaxed in each semilocal method, also from one random shake, which found nothing lower by over 0.02 eV. No other reconstruction was tried, whatever the real face does.", "method": {"PBEsol": "Plane-wave PAW in the DFT code, with a cutoff of 420 eV (the middle of a smooth one), 3 × 3 k-points centred on Γ, Gaussian smearing of 0.15 eV extrapolated to zero, and a dipole correction. Spin is collinear, with a free moment. Each site and saddle is converged to 0.03 eV/Å on DFT's own forces, and each saddle's DFT curvature along its path is negative or nearly zero, unless a doubt says otherwise. Forces had an SCF tolerance of 1e-6 eV an atom, which is looser than the default. Each energy had the default, and the program's search for lower electronic states. In a magnetic slab that search keeps the order of the slab's moments.", "r²SCAN+rVV10": "Converged in the same way at its own lattice constant (+0.4%), with a cutoff of 510 eV. PBEsol's points didn't give its barriers, so it had a search of its own, from those paths.", "RPBE": "Converged in the same way at its own lattice constant (+1.8%), with a cutoff of 420 eV. PBEsol's points didn't give its barriers, so it had a search of its own, from those paths.", "search": "The learned potential PET-OMat-S v1.0.0, corrected to this case's 54 PBEsol points, proposed the structures. From 13 unlike places it found 4 sites and traced 11 paths between sites, and 5 exchanges with one surface atom, of which DFT followed the lowest if it came within about 0.6 eV of the hops. Every energy here is DFT's, but which sites a saddle joins, and the stability of each point in other directions, rest on that corrected potential.", "left_out": "The energies have no zero-point or thermal part, and no spin–orbit coupling. The cell is neutral, and the surface has no defects but those named."}, "known_errors": ["No measurement on a strained, capped, alloyed or partly covered metal was compared. Against 87 measured barriers on flat faces, mostly of metals, r²SCAN+rVV10's median error is 26% (0.08 eV), more often too high than too low, which misses our mark of 20%. Between cases that share an adatom or a substrate and differ by over 0.1 eV, it has the right order in 169 of 186 pairs, with a mean error of 47% of the mean difference. The measurements have errors too, and those of different laboratories sometimes differ severalfold. On the 67 that all three have, the median errors are 25% in r²SCAN+rVV10, 26% in PBEsol and 19% in RPBE.", "Against 26 measured adsorption energies of metal atoms, nearly all on metals, r²SCAN+rVV10's median error is 26% (0.53 eV; always guessing the measured median gives 15%), and it binds too strongly in 21. That misses our mark of 10%.", "A harder search from other starts, begun on another potential, was made for 24 random cases of this sort. It changed none of 31 barriers by over 0.03 eV, and 2 more had a value in only one of the searches. Rearranged structures are only met by chance, and it met one over 0.1 eV below the usual search's lowest in 1 of those cases. In one its lowest site was 1.6 eV (20%) higher.", "In 15 random cases on flat metals, two more layers with a finer k-mesh and more vacuum changed barriers by a mean of 0.01 eV (2% of their mean size) and at most 0.03 eV, and adsorption energies by a mean of 0.04 eV (1% or less of their mean size) and at most 0.14 eV. In 1 case the larger cell gave no barrier. In one more the two cells' lowest sites were unlike structures, 2.8 eV apart.", "In 11 random cases on flat metals, a wider cell changed barriers by a mean of 0.01 eV (3% of their mean size) and at most 0.07 eV, and adsorption energies by a mean of 0.04 eV (1% of their mean size) and at most 0.11 eV. In one more the two cells' lowest sites were unlike structures, 1.1 eV apart."], "meanings": "An adsorption energy is from the clean slab and the free atom, and is negative where the atom binds. A barrier for hopping is the highest saddle on the lowest route that was found from the adatom's lowest site to a copy of it, less that site's energy. A structure counts as rearranged, and not as a site, if an atom of the slab has left its place, or if the adatom lies over 2 Å below where it would touch the slab from above (by covalent radii). In an exchange the adatom takes a surface atom's place, and that atom becomes the adatom. Its barrier also counts from the lowest site.", "doubts": ["Some of these results are doubtful; see the notes after them."], "energies_eV": {"barrier for hopping, in the easiest direction": {"PBEsol": 0.981, "r²SCAN+rVV10": 0.965, "RPBE": 0.761}, "barrier for exchange with a surface atom": {"PBEsol": 0.003, "r²SCAN+rVV10": 0.27, "RPBE": 0.179}, "adsorption energy": {"PBEsol": -5.42, "r²SCAN+rVV10": -4.59, "RPBE": -4.096}, "adsorption energy in the rearranged structure": {"PBEsol": -5.676}}, "agreement_between_methods": ["The barrier for hopping spans 0.220 eV among these 3 methods, or 24% of their mean size.", "The adsorption energy spans 1.324 eV among these 3 methods, or 28% of their mean size.", "Of the easiest hop and exchange, exchange is lower in PBEsol, r²SCAN+rVV10 and RPBE.", "They agree on the sign of each energy that more than one of them gives."], "routes_in_PBEsol": {"barrier for hopping, in the easiest direction": "Routes of this height span the whole plane. On the corrected potential one of them has 4 moves, of 1.4, 2.5, 1.3 and 2.1 Å, and advances by (-5.7, 0.0) Å.", "barrier for exchange with a surface atom": "On the corrected potential the Ni atom that is pushed out ends 2.4 Å from where the adatom was."}, "sites_and_saddles_in_PBEsol": {"lowest site": {"nearest_neighbours_A": "1 Ni at 2.13, 1 Ta at 2.33, 1 Ta at 2.40, 1 Ta at 2.48", "height_over_the_clean_slab's_outermost_atom_A": 0.04, "most_displaced_atom_of_the_slab": "Ni, by 1.15 Å, with its neighbours 1 Co at 2.13, 1 Ta at 2.36, 1 Ta at 2.49, 1 Ta at 2.51, 1 Ta at 2.82 Å", "adatom's_Bader_charge_e": -0.8, "adatom's_Hirshfeld_moment_muB": 0.0, "change_in_the_work_function_eV": 0.09, "atoms_around_the_adatom_A": "Co 0.00 0.00 0.00; Ni 0.37 2.10 0.12; Ta 1.21 -1.99 0.05; Ta -0.79 -0.37 -2.24; Ta -1.78 -1.73 0.02; Ta -2.64 0.96 -0.01; Ta 2.07 -0.32 -2.16; Ta 3.01 1.11 -0.02; Ta 1.18 2.42 -2.22; Ta -1.67 2.39 -2.15; Ta 0.16 -3.03 -2.25"}, "saddle of the hop": {"energy_over_the_lowest_site_eV": 0.981, "place": "0.2 Å from a short bridge", "nearest_neighbours_A": "2 Ta at 2.29", "height_over_the_clean_slab's_outermost_atom_A": 1.73, "most_displaced_atom_of_the_slab": "Ta, by 0.13 Å", "adatom's_Bader_charge_e": -0.5, "adatom's_Hirshfeld_moment_muB": 0.79, "cell's_moment_muB": 0.82, "change_in_the_work_function_eV": -0.11, "adatom's_rough_share_of_the_motion_along_the_path": 0.91, "atoms_around_the_adatom_A": "Co 0.00 0.00 0.00; Ta 0.27 -1.44 -1.75; Ta -0.68 1.36 -1.71; Ni 2.15 1.35 -1.94; Ta -2.53 -1.27 -1.66; Ta 3.09 -1.30 -1.72; Ta 1.23 0.03 -3.92"}, "saddle of the exchange": {"energy_over_the_lowest_site_eV": 0.003, "nearest_neighbours_A": "1 Ni at 2.13, 1 Ta at 2.34, 1 Ta at 2.38, 1 Ta at 2.54", "height_over_the_clean_slab's_outermost_atom_A": -0.04, "most_displaced_atom_of_the_slab": "Ni, by 1.25 Å, with its neighbours 1 Co at 2.13, 1 Ta at 2.36, 1 Ta at 2.48, 1 Ta at 2.54, 1 Ta at 2.81 Å", "adatom's_Bader_charge_e": -0.8, "adatom's_Hirshfeld_moment_muB": 0.0, "change_in_the_work_function_eV": 0.09, "adatom's_rough_share_of_the_motion_along_the_path": 0.32, "atoms_around_the_adatom_A": "Co 0.00 0.00 0.00; Ni 0.37 2.08 0.31; Ta 1.16 -2.02 0.11; Ta -0.83 -0.45 -2.18; Ta -1.81 -1.79 0.08; Ta -2.68 0.88 0.07; Ta 2.04 -0.40 -2.09; Ta 2.96 1.04 0.06; Ta 1.13 2.33 -2.10; Ta -1.72 2.31 -2.06; Ta 0.12 -3.11 -2.17; Ta -0.89 4.07 0.13"}, "end of the exchange": {"nearest_neighbours_A": "1 Ni at 2.34, 1 Ta at 2.43, 1 Ta at 2.61, 2 Ta at 2.69, 2 Ta at 2.85", "height_over_the_clean_slab's_outermost_atom_A": -0.27, "most_displaced_atom_of_the_slab": "Ni, by 2.19 Å, with its neighbours 1 Co at 2.34, 1 Ta at 2.44, 2 Ta at 2.58 Å", "place": "in the place of the atom that it pushed out", "adatom's_Bader_charge_e": -0.79, "adatom's_Hirshfeld_moment_muB": 0.0, "change_in_the_work_function_eV": -0.01, "atoms_around_the_adatom_A": "Co 0.00 0.00 0.00; Ni 0.95 1.34 1.67; Ta -0.84 -1.18 -1.95; Ta 1.05 1.48 -1.88; Ta 1.06 -2.46 0.27; Ta -2.67 0.18 0.27; Ta 2.83 0.23 0.29; Ta -0.72 2.75 0.29; Ta 2.03 -1.20 -1.93; Ta -1.80 1.51 -1.93; Ta -1.76 -2.49 0.25; Ta 2.12 3.00 0.30"}, "other site 1": {"energy_over_the_lowest_site_eV": 0.052, "place": "a long bridge (the lattice's own site)", "nearest_neighbours_A": "1 Ni at 2.33, 1 Ta at 2.34, 2 Ta at 2.50", "height_over_the_clean_slab's_outermost_atom_A": 1.2, "most_displaced_atom_of_the_slab": "Ni, by 0.30 Å", "adatom's_Bader_charge_e": -0.57, "adatom's_Hirshfeld_moment_muB": 1.02, "cell's_moment_muB": 1.16, "change_in_the_work_function_eV": -0.02, "atoms_around_the_adatom_A": "Co 0.00 0.00 0.00; Ni 1.07 1.52 -1.41; Ta -1.17 -1.65 -1.18; Ta 1.74 -1.35 -1.19; Ta -1.86 1.19 -1.19; Ta -0.05 -0.06 -3.30; Ta 3.77 1.25 -1.20; Ta -0.08 3.97 -1.20"}, "rearranged structure": {"energy_over_the_lowest_site_eV": -0.256, "nearest_neighbours_A": "1 Ni at 2.22, 2 Ta at 2.45, 2 Ta at 2.55, 1 Ta at 2.73", "height_over_the_clean_slab's_outermost_atom_A": -0.21, "most_displaced_atom_of_the_slab": "Ni, by 1.70 Å, with its neighbours 1 Co at 2.22, 2 Ta at 2.36, 1 Ta at 2.61 Å", "adatom's_Bader_charge_e": -0.85, "adatom's_Hirshfeld_moment_muB": 0.0, "change_in_the_work_function_eV": 0.1, "atoms_around_the_adatom_A": "Co 0.00 0.00 0.00; Ni 1.74 -1.23 0.62; Ta -2.41 -0.33 0.24; Ta -0.50 2.38 0.24; Ta -0.48 -1.64 -1.89; Ta 1.39 1.00 -1.89; Ta -1.50 1.06 -2.02; Ta -1.46 -3.04 0.23; Ta 2.38 2.39 0.23; Ta 2.39 -1.69 -1.87; Ta 1.43 -3.55 0.31; Ta 3.83 -0.16 0.31; Ta -3.34 2.36 0.21; Ta -3.29 -1.69 -1.99; Ta 0.50 3.66 -1.99"}}, "in_the_other_searches": {"r²SCAN+rVV10": {"lowest site": {"place": "0.2 Å from a long bridge (the lattice's own site)", "nearest_neighbours_A": "1 Ni at 2.31, 1 Ta at 2.45, 1 Ta at 2.60, 1 Ta at 2.61", "size_of_the_adatom's_moment_muB": 1.81}, "saddle of the easiest hop": {"place": "a short bridge", "nearest_neighbours_A": "1 Ta at 2.41, 1 Ta at 2.44", "size_of_the_adatom's_moment_muB": 1.84}}, "RPBE": {"lowest site": {"place": "a long bridge (the lattice's own site)", "nearest_neighbours_A": "1 Ni at 2.40, 1 Ta at 2.41, 2 Ta at 2.58", "size_of_the_adatom's_moment_muB": 1.3}, "saddle of the easiest hop": {"place": "0.2 Å from a short bridge", "nearest_neighbours_A": "1 Ta at 2.36, 1 Ta at 2.37", "size_of_the_adatom's_moment_muB": 1.24}}}, "clean_surface": {"work_function_eV": {"PBEsol": 4.45, "r²SCAN+rVV10": 4.49, "RPBE": 4.2}, "top_layer's_d_band_centre_from_the_Fermi_level_eV": {"PBEsol": {"Ni": -1.57, "Ta": 1.0}}, "largest_Hirshfeld_moment_of_an_atom_muB": {"PBEsol": 0.0, "r²SCAN+rVV10": 0.17, "RPBE": 0.0}}, "free_atom": {"moment_muB": {"PBEsol": 3.0, "r²SCAN+rVV10": 3.0, "RPBE": 3.0}}, "notes_on_the_results": {"doubts": ["PBEsol converged on a lower saddle than the one given, which the search's last paths don't include, so it may have missed a lower route.", "RPBE converged on a lower minimum than the one given, which the search's last paths don't include, so it may have missed a lower site.", "The search met a structure in which the atom has gone beneath the surface, or displaced or reacted with its atoms, and which is 0.26 eV lower in PBEsol, 0.02 eV lower in r²SCAN+rVV10 and 0.21 eV lower in RPBE. So any barriers are those of a metastable adatom, and the barrier to that structure, which wasn't calculated, may be lower.", "In PBEsol and RPBE a path between sites that is lower than the hop leads down into a rearranged structure, on the corrected potential. It wasn't counted as a hop, so the atom may well sink or react before it hops, and no rates are given.", "At the lowest site one of the slab's atoms has moved by 1.1 Å, so the adatom is partly embedded or the surface has buckled under it.", "The methods give the adatom unlike spins at its lowest site, with 0.0 μB in PBEsol, 1.8 μB in r²SCAN+rVV10 and 1.3 μB in RPBE.", "The clean slab is magnetic in r²SCAN+rVV10 (up to 0.17 μB on an atom), but not in PBEsol and RPBE. That magnetism may be an error of the functional, which its values then carry."]}, "run_times": ["r²SCAN+rVV10 relaxation of a bulk metal in the DFT code (1 atoms): 12 s on 8 vCPUs (AMD EPYC).", "r²SCAN+rVV10 relaxation of a clean slab (64 atoms): 3,239 s on 16 vCPUs (AMD EPYC).", "PBEsol relaxation of a bulk metal in the DFT code (1 atoms): 8 s on 8 vCPUs (AMD EPYC).", "PBEsol relaxation of a clean slab, 2 runs (64 atoms): 139 to 510 s each on 16 vCPUs (AMD EPYC, Intel Xeon).", "search for sites and paths on the learned potential PET-OMat-S v1.0.0 (65 atoms): 464 s on 8 vCPUs (AMD EPYC).", "PBEsol single points that steer the search in the DFT code, 7 runs (65 atoms): 336 to 1,253 s each on 16 vCPUs (AMD EPYC, Intel Xeon).", "search for sites and paths on the learned potential PET-OMat-S v1.0.0, corrected to the DFT points so far, 17 runs (65 atoms): 211 to 947 s each on 8 vCPUs (AMD EPYC).", "PBEsol points that settle a minimum, and its search for lower states, in the DFT code, 2 runs (65 atoms): 559 to 858 s each on 16 vCPUs (AMD EPYC, Intel Xeon).", "PBEsol points that settle a saddle, and its search for lower states, in the DFT code, 3 runs (65 atoms): 902 to 2,742 s each on 16 vCPUs (AMD EPYC).", "PBEsol single point of a clean slab, with the search for lower states, in the DFT code (64 atoms): 562 s on 16 vCPUs (AMD EPYC).", "PBEsol states of a free atom in the DFT code (1 atoms): 26 s on 8 vCPUs (AMD EPYC).", "PBEsol single points for the adatom's vibrations in the DFT code, 2 runs (65 atoms): 1,048 to 1,364 s each on 16 vCPUs (Intel Xeon).", "r²SCAN+rVV10 single point of a clean slab, with the search for lower states, in the DFT code (64 atoms): 175 s on one H100.", "r²SCAN+rVV10 states of a free atom in the DFT code (1 atoms): 152 s on 8 vCPUs (AMD EPYC).", "r²SCAN+rVV10 points that settle a minimum, and its search for lower states, in the DFT code (65 atoms): 3,988 s on 16 vCPUs (Intel Xeon).", "r²SCAN+rVV10 points that settle a saddle, and its search for lower states, in the DFT code (65 atoms): 5,460 s on 16 vCPUs (Intel Xeon).", "RPBE relaxation of a bulk metal in the DFT code (1 atoms): 9 s on 8 vCPUs (AMD EPYC).", "RPBE relaxation of a clean slab, 2 runs (64 atoms): 117 to 976 s each on 16 vCPUs (AMD EPYC, Intel Xeon).", "RPBE single point of a clean slab, with the search for lower states, in the DFT code (64 atoms): 598 s on 16 vCPUs (AMD EPYC).", "RPBE states of a free atom in the DFT code (1 atoms): 30 s on 8 vCPUs (AMD EPYC).", "RPBE points that settle a minimum, and its search for lower states, in the DFT code (65 atoms): 746 s on 16 vCPUs (AMD EPYC).", "RPBE points that settle a saddle, and its search for lower states, in the DFT code (65 atoms): 899 s on 16 vCPUs (AMD EPYC).", "PBEsol single points that steer the search in the DFT code (65 atoms): 24 s on one H100.", "PBEsol points that settle a minimum, and its search for lower states, in the DFT code, 2 runs (65 atoms): 41 to 67 s each on one H100.", "PBEsol points that settle a saddle, and its search for lower states, in the DFT code, 2 runs (65 atoms): 56 to 88 s each on one H100.", "search for sites and paths on the learned potential PET-OMat-S v1.0.0, corrected to the DFT points so far, 2 runs (65 atoms): 172 to 254 s each on 16 vCPUs (Intel Xeon).", "PBEsol single points for the adatom's vibrations in the DFT code (65 atoms): 29 s on one H100.", "r²SCAN+rVV10 points that settle a saddle, and its search for lower states, in the DFT code, 2 runs (65 atoms): 163 to 217 s each on one H100.", "r²SCAN+rVV10 points that settle a minimum, and its search for lower states, in the DFT code, 3 runs (65 atoms): 96 to 131 s each on one H100.", "r²SCAN+rVV10 single points that steer the search in the DFT code, 10 runs (65 atoms): 44 to 113 s each on one H100.", "RPBE points that settle a saddle, and its search for lower states, in the DFT code, 3 runs (65 atoms): 79 to 104 s each on one H100.", "RPBE points that settle a minimum, and its search for lower states, in the DFT code, 5 runs (65 atoms): 49 to 97 s each on one H100.", "RPBE single points that steer the search in the DFT code, 7 runs (65 atoms): 15 to 34 s each on one H100."]}